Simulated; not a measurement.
{"formula": "CoAsS", "space_group": "Pca2_1", "property": "band gap under pressure", "method": {"name": "r²SCAN, from cells of slightly less and more volume with the shape and atoms relaxed, at 0 K", "program": "dft", "known_error": "In our tests of r²SCAN on nine mostly stiff crystals without moments, the gap's dE/d ln V was on average 1.0 eV from the measured one and its dE/dP 7 meV per GPa, though a soft crystal's error per GPa can be many times that."}, "notes": ["The remaining notes are on the crystal's structure and ground state.", "A real form can lie above another if it is made at high pressure or temperature. DFT can also misrank two forms, as r²SCAN puts rutile above anatase, and hcp Co above bcc.", "The gap in r²SCAN is typically 20 to 30% too narrow, by our tests."], "caution": "Some of these results are doubtful; see the notes after them.", "structure": {"cell": {"a": 5.561, "b": 5.567, "c": 5.556}, "sites": [["Co", "4a", 0.0051, 0.2408, 0], ["As", "4a", 0.1198, 0.6305, 0.1178], ["S", "4a", 0.1175, 0.1307, 0.3808]], "relaxed_in": "r²SCAN", "starting_structure": "a measured one from the Crystallography Open Database"}, "values": {"gap_slope_with_pressure_meV_per_GPa": 5.2, "gap_slope_with_log_volume_eV": -0.75, "least_direct_gap_slope_with_log_volume_eV": -0.37, "hydrostatic_bulk_modulus_GPa": 143}, "ground_state": {"method": "r²SCAN", "program": "dft", "energy_above_hull_meV_per_atom": 6, "band_gap_eV": 1.11, "magnetic_order": "none"}, "notes_on_the_results": {"notes": ["With 2% less and more volume (steps of 0.02 in ln V), and the shape and atoms relaxed, the pressure changes by +3.00 and −2.72 GPa, which is a bulk modulus of 143 GPa. Each 1% of volume changes a by 0.33%, b by 0.33% and c by 0.33%.", "The r²SCAN gap changes by +14 meV when squeezed and by −16 meV when stretched, so dE/d ln V is −0.75 eV and dE/dP is 5.2 meV per GPa.", "The least direct gap changes by +7 meV when squeezed and by −8 meV when stretched, so its dE/d ln V is −0.37 eV and its dE/dP is 2.6 meV per GPa.", "A slope of under 1 eV in the volume is within the method's error, so even its sign is unsure.", "The remaining notes are on the crystal's structure and ground state.", "The crystal lies 6 meV per atom above another structure of this formula, one from the Materials Project in space group Pmn2_1."]}, "run_times": {"this_property": ["r²SCAN relaxation in a fixed cell, 6 runs (12 atoms, 250 k-points): from 16 s (2 steps) to 31 s (4 steps) on 16 vCPUs (AMD EPYC), summing to 2.2 min.", "r²SCAN single point with band energies, 3 runs (12 atoms, 54 k-points): from 18 s (bands at 56 k-points) to 25 s (bands at 58 k-points) on 4 vCPUs (AMD EPYC), summing to 67 s.", "Together these used 39 vCPU-minutes."]}}